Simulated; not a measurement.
{"formula": "Na2Mn2(C2O4)3·2H2O", "space_group": "P2_1/c", "property": "Bader charges", "method": {"name": "r²SCAN+U+rVV10 (U = 1.7 eV on Mn), with Bader's analysis of the density", "program": "our DFT code", "known_error": "In our tests on over 100 crystals, our DFT code's and VASP's mean charges of an element differed by 0.01 e in the median, and by about 0.3 e at most, in perchlorates, where our DFT code's match a calculation with all the electrons."}, "notes": ["A Bader charge is not an oxidation state: in a salt it's usually smaller, and in an alloy it also counts how the atoms share the space.", "Our own script averages the atoms' charges, and gives any maximum of the density on a bond between two like atoms of a non-metal or metalloid to those atoms.", "The remaining notes are on the crystal's structure and ground state.", "In our tests on oxides of divalent Mn or Ni, the gap in r²SCAN with a U was mostly too narrow, by up to 1.8 eV.", "r²SCAN+U+rVV10 can choose the wrong magnetic order, or give one to a crystal that really has none."], "structure": {"cell": {"a": 5.931, "b": 15.628, "c": 7.014, "beta": 99.76}, "sites": [["Na", "4e", 0.0337, 0.1809, 0.1995], ["Mn", "4e", 0.2317, 0.102, 0.7981], ["H", "4e", 0.3306, 0.0222, 0.1505], ["H", "4e", 0.4602, 0.1133, 0.1616], ["C", "4e", 0.006, 0.5378, 0.0718], ["C", "4e", 0.29, 0.6577, 0.7009], ["C", "4e", 0.4413, 0.7389, 0.7432], ["O", "4e", 0.0782, 0.6694, 0.6552], ["O", "4e", 0.0912, 0.1059, 0.491], ["O", "4e", 0.1104, 0.526, 0.241], ["O", "4e", 0.3186, 0.0818, 0.1066], ["O", "4e", 0.3505, 0.2301, 0.7699], ["O", "4e", 0.3489, 0.6941, 0.2874], ["O", "4e", 0.3939, 0.5872, 0.7158]], "relaxed_in": "r²SCAN+U+rVV10 (U = 1.7 eV on Mn)", "starting_structure": "a measured one from the Crystallography Open Database"}, "values": {"mean_charges_e": {"Na": 0.9, "Mn": 1.6, "H": 0.65, "C": 1.75, "O": -1.29}, "mean_basin_volumes_Å3": {"Na": 8.4, "Mn": 10.4, "H": 1.7, "C": 5.2, "O": 16.8}}, "ground_state": {"method": "r²SCAN+U+rVV10", "program": "our DFT code", "energy_above_hull_meV_per_atom": 83, "magnetic_order": "antiferromagnetic"}, "notes_on_the_results": {"notes": ["The basins leave out 3% of the cell, where the density is under 0.001 electrons per bohr³."]}, "run_times": {"this_property": ["Our DFT code, r²SCAN+U+rVV10 single point with Bader charges (112 atoms, 36 k-points, spin-polarised): 6.8 min on 16 vCPUs (Intel Xeon)."]}}